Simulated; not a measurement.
{"formula": "SrVTeO6", "space_group": "P312", "property": "lattice thermal conductivity", "of": {"temperature_K": 300}, "method": {"name": "the phonons' Boltzmann equation with three-phonon, four-phonon and isotope scattering but none by spins, and wave-like tunnelling between branches, on forces from r²SCAN", "program": "The DFT code, phono3py 4.13 and FourPhonon 1.3, with our own scripts for the force constants", "known_error": "In our test of r²SCAN near 300 K on 44 crystals that are bonded in three dimensions, it lay typically 13% above single crystals' measured values and 50% above polycrystals', and one in ten was off by a factor of 2. None of those was a metal or a magnet, or held hydrogen."}, "notes": ["The crystal is taken as perfectly ordered, and any mixing of its elements on one kind of site, as in a solid solution, would usually lower the conductivity, and greatly if their masses differ widely.", "The conductivity is a mean over directions, for the perfect lattice as it is at 0 K, whether or not that survives to this temperature.", "The force constants were fitted to the forces in 78 randomly displaced supercells, with Born charges found by perturbation theory with PBEsol+U, on the crystal as relaxed in that, with a U of 2.4 eV on V.", "The strongest bonds set the cubic forces' share, which says little of a loosely held atom.", "The carriers' medians are weighted by the heat that each mode carries, and that of the free path needn't be the product of the other two. These medians follow whichever modes still carry the heat, so more scattering can raise them.", "Branches are counted from the lowest at each wavevector.", "The phonons' mesh has 1,089 wavevectors, and a listed mode's share of the heat is that of all its equivalent wavevectors together. The modes nearest Γ also stand for the longer waves that the mesh misses, so their shares, and those of the lowest frequencies, depend on the mesh.", "Tunnelling between branches is in the conductivity, and is left out of the shares of the heat and of the medians.", "The heat capacity and the diffusivity too are the vibrations' alone.", "Wavevectors q are in the reciprocal axes of the conventional cell.", "The values leave out spin–orbit coupling.", "The remaining notes are on the crystal's structure and ground state.", "r²SCAN can choose the wrong magnetic order, or give one to a crystal that really has none."], "caution": "The crystal's structure or ground state is in some doubt; see the notes after the results.", "structure": {"cell": {"a": 5.165, "c": 5.351}, "sites": [["Sr", "1a", 0, 0, 0], ["V", "1d", "1/3", "2/3", 0.5], ["Te", "1f", "2/3", "1/3", 0.5], ["O", "6l", 0.388, 0.0004, 0.7026]], "relaxed_in": "r²SCAN", "starting_structure": "a calculated one, made by putting other elements into a structure from the Materials Project or the Crystallography Open Database and relaxing it with the learned potential PET-OMat"}, "values": {"conductivity_W_per_m_K": 3.2, "conductivity_by_axis_W_per_m_K": {"a": 3.6, "b": 3.6, "c": 2.5}, "isotopically_pure_conductivity_W_per_m_K": 3.3, "conductivity_in_100_nm_grains_W_per_m_K": 2.6, "conductivity_by_axis_within_one_100_nm_grain_W_per_m_K": {"a": 3.0, "b": 3.0, "c": 1.8}, "frequency_below_which_heat_is_carried_in_100_nm_grains_cm-1": {"50%": 73, "90%": 218}, "percent_of_heat_by_the_lowest_three_branches_in_100_nm_grains": 74, "lattice_thermal_diffusivity_mm2_per_s": 1.4, "isochoric_heat_capacity_MJ_per_m3_K": 2.26, "heat_carriers": {"median_free_path_nm": 18, "median_speed_km_per_s": 3.1, "median_lifetime_ps": 5.7, "percent_of_heat_capacity_that_carries_half_the_heat": 1.0}, "frequency_below_which_heat_is_carried_cm-1": {"50%": 66, "90%": 185}, "percent_of_heat_by_frequency_cm-1": {"0 to 50": 30, "50 to 100": 49, "100 to 150": 7, "150 to 200": 6, "200 to 250": 1, "250 to 300": 1, "300 to 350": 2, "over 350": 5}, "percent_of_heat_by_branch": {"1": 20, "2": 27, "3": 32, "4": 3, "5": 2, "6": 2, "7 to 27": 14}, "modes_that_carry_the_most_heat": [{"branch": 3, "at": "q = (1/11, 0, 0)", "equivalent_wavevectors": 6, "frequency_cm-1": 46, "speed_km_per_s": 6.7, "lifetime_ps": 14, "percent_of_heat": 6.7}, {"branch": 2, "at": "q = (1/11, 0, 1/9)", "equivalent_wavevectors": 12, "frequency_cm-1": 31, "speed_km_per_s": 3.1, "lifetime_ps": 28, "percent_of_heat": 5.3}, {"branch": 3, "at": "q = (1/11, 0, 1/9)", "equivalent_wavevectors": 12, "frequency_cm-1": 54, "speed_km_per_s": 6.0, "lifetime_ps": 6.8, "percent_of_heat": 4.9}, {"branch": 3, "at": "q = (0, 0, 1/9)", "equivalent_wavevectors": 2, "frequency_cm-1": 33, "speed_km_per_s": 4.6, "lifetime_ps": 52, "percent_of_heat": 4.6}, {"branch": 1, "at": "q = (1/11, 0, 1/9)", "equivalent_wavevectors": 12, "frequency_cm-1": 28, "speed_km_per_s": 3.9, "lifetime_ps": 11, "percent_of_heat": 3.1}, {"branch": 3, "at": "q = (1/11, 1/11, 0)", "equivalent_wavevectors": 6, "frequency_cm-1": 78, "speed_km_per_s": 6.2, "lifetime_ps": 8.3, "percent_of_heat": 2.7}, {"branch": 2, "at": "q = (1/11, 0, 0)", "equivalent_wavevectors": 6, "frequency_cm-1": 26, "speed_km_per_s": 3.7, "lifetime_ps": 13, "percent_of_heat": 1.9}, {"branch": 3, "at": "q = (2/11, 0, 1/9)", "equivalent_wavevectors": 12, "frequency_cm-1": 92, "speed_km_per_s": 5.3, "lifetime_ps": 4.4, "percent_of_heat": 1.9}], "heat_capacity_weighted_anharmonic_linewidth_percent_of_frequency": 3.7, "cubic_forces_at_classical_thermal_displacements_percent_of_harmonic": 15, "four_phonon_percent_of_heat_carrying_phonons_scattering": 4, "tunnelling_percent_of_conductivity": 10}, "ground_state": {"method": "r²SCAN", "program": "dft", "energy_above_hull_meV_per_atom": 22, "magnetic_order": "antiferromagnetic"}, "notes_on_the_results": {"notes": ["The forces are those of the antiferromagnetic state that was calculated, at 0 K. Its spins then have less symmetry than the crystal, so the fit averages the force constants over their domains, and misses the harmonic forces by 2.9%. Heat that the spins carry is left out, and so is their scattering of phonons. That scattering would lower the lattice's part, above all where the spins are disordered. In our test at 300 K, MnF₂, MnO and MnTe, and NiO and Fe₂O₃ with a U, came out at 0.7 to 1.4 times their measured conductivities, but Cr₂O₃ at 3.4 times.", "The conductivity would be 3% higher without four-phonon scattering, and unchanged in the relaxation-time approximation.", "Our own correction for the longest sound waves, which phono3py's mesh samples poorly, gives 11% of the conductivity.", "The grains' walls are taken to scatter every phonon. The conductivity in grains includes 0.32 W/(m K) of tunnelling, which was calculated again with the walls' scattering added to the modes' widths. The values by axis within one grain include tunnelling.", "Tunnelling isn't calculated again for the mean values without four-phonon scattering and with one isotope of each element, but is held at 0.32 W/(m K).", "By the fitted force constants, the lowest optical mode at Γ is 122 cm⁻¹, moving the atoms mostly perpendicular to c, with 75% of its kinetic energy on Sr and 11% on Te; and the lowest mode of the waves that double the cell, at L, is 52 cm⁻¹, moving the atoms mostly perpendicular to c, with 46% of its kinetic energy on Sr, 23% on Te and 22% on O. A mode can be low because its atoms are heavy, so these shares needn't show which atom is held most loosely.", "A separate calculation of its harmonic spectrum, by frozen waves, found no imaginary mode at its own wavevectors.", "The remaining notes are on the crystal's structure and ground state.", "Without a U, the gap in r²SCAN of a compound with moments on an open d shell can be several times too narrow."]}, "run_times": {"this_property": ["Drawing of randomly displaced supercells: 2 s on 4 vCPUs (AMD EPYC).", "r²SCAN single point, 82 runs (spin-polarised): from 20 s (54 atoms, 2×2×2 k-mesh) to 2.2 min (90 atoms, 18 k-points) on 16 vCPUs, summing to 78 min.", "PBEsol+U single point, 5 runs (18 atoms, spin-polarised): from 8 s (24 k-points, light settings) to 40 s (175 k-points) on 4 vCPUs, summing to 89 s.", "PBEsol+U search for the lowest filling of the orbitals, 2 runs (18 atoms, 12 k-points, spin-polarised, light settings): 6 to 56 s each on 4 vCPUs (Intel Xeon 6975P-C).", "PBEsol+U relaxation (18 atoms, 36 k-points, spin-polarised, 6 steps): 55 s on 4 vCPUs (Intel Xeon Platinum 8259CL).", "PBEsol+U single point with band energies, 2 runs (18 atoms, 175 k-points, spin-polarised): 39 s (bands at 29 k-points) and 1.8 min (bands at 80 k-points) on 4 vCPUs (Intel Xeon).", "PBEsol+U DFPT permittivity and Born charges with their ground state (18 atoms, 96 k-points, further k-points of its own for the field's response, spin-polarised): 48 s on 16 vCPUs (AMD EPYC).", "phono3py and FourPhonon, phonon Boltzmann transport with three-phonon scattering and randomly sampled four-phonon processes, after a fit of force constants to given forces (9 atoms, 1,089 three-phonon q-points): 4.3 min on 16 vCPUs (AMD EPYC).", "Together these used 22 vCPU-hours."]}}